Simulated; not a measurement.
{"film": "Mo", "face": "Mo(110)", "precursor": "MoCp(CO)2(NO)", "co_reactants": ["HI", "H2"], "abbreviations": {"CpH": "cyclopentadiene, C5H6", "Cp": "cyclopentadienyl, C5H5"}, "about": "A calculated cycle of thermal atomic layer deposition (ALD), in growth on one face of the film itself, so it says nothing of nucleation on another material. Its values are calculated, and use a measurement only where they say so. The precursor and the process may never have been tried, and volatility wasn't calculated. * marks an adsorbed species, (g) a gas and (s) a solid. Formulas show which atoms are joined, and no multiple bonds.", "caveat": "In rev-vdW-DF2's tests of this slab with Cl, CO and an adatom, a finer k-mesh than the energies' moved an energy of adsorption by up to 0.03 eV (1.5%), a wider cell (where the site was the same) by 0.02 eV (0.8%), and more held layers by 0.02 eV (0.9%), where the percentages are of those energies' mean size. ", "series": ["Thermal ALD on Mo(110) with HI and then H2, in which the metal's precursor changes", "Thermal ALD on Mo(110) from MoCp(CO)2(NO), in which the co-reactant changes", "Thermal ALD from MoCp(CO)2(NO) and HI and then H2, in which the film or its face changes"], "conditions": "MoCp(CO)2(NO) at 10 Pa for 2 s, then HI at 100 Pa for 10 s, then H2 at 100 Pa for 10 s, each followed by 5 s in vacuum.", "method": {"slab": "The slab was cut from the crystal at rev-vdW-DF2's lattice (a = 3.149 Å), and is 6.7 Å thick, with its lowest 50% of atoms held.", "dft": "Plane-wave PAW DFT in our DFT code. Each adsorbed fragment and each step was calculated alone on a slab about 11 to 14 Å wide. Learned potentials proposed poses and paths, and rev-vdW-DF2 gave the structures and the adsorbates' harmonic vibrations. r²SCAN+rVV10, optB88-vdW and RPBE are single points on those. optB88-vdW is close kin to rev-vdW-DF2, so their agreement shows little. RPBE has no dispersion, and can leave a molecule unbound on those structures, which acts as a false barrier to its landing, so its kinetics means little for bulky precursors.", "network": "The steps were listed by rule: the loss of each ligand, the scissions of small fragments, chosen transfers of H and of ligands, and the ways to volatile products. A step outside that list may be faster. A metal complex or silane that any of our cycles doses is taken only in the pose in which it lands, even where a step makes it on the face. Some have a form that is lower by 0.2 to about 2 eV, so such a step can be far too slow. A larger ligand breaks down only by the one or two routes that a rough search with the learned potential PET-MAD found easiest, and takes H in one order. That choice matters: for one Ru precursor, adding other cycles' carbon fragments cut the growth 7 to 600 times, and the precursor's own deposition thousands of times.", "rates": "Harmonic transition-state theory, on the adsorbates' own modes less a saddle's lowest, with those under 50 cm⁻¹ raised to that, and ideal gases with their full entropy. There's no tunnelling, and equivalent paths count once. Diffusion and a molecule's landing in its adsorbed state are assumed to have no barrier. An atom joins or leaves a solid, with no barrier, as a bare adatom. On a flat face a lone one usually lies well above the solid, so the last ligand may leave more easily at a real step or island. A metal atom can also do so with one of the face's O, as at a kink, and in a further run with one halogen. Either can give etching, which may or may not be real. Where DFT's layers of a compound film's own elements, or of Al or Zn, gather into islands, atoms also pass straight between those and the solids, which can speed etching as well as growth, though a step's values are a lone adatom's. Other atoms first have to leave theirs.", "simulation": "Our own mean-field rate equations, with 15 sites a nm² and nothing fitted to measurements, ran from the clean face for up to 100 cycles. Residues can go on building up for thousands, so even a growth that isn't marked as still changing may later fall, or stop. By-products never return, one with a metal, Si or B but no C or H leaves no faster than its vapour pressure in that functional allows (where it isn't also a reactant, and the calculated solids and 100 Pa of O2 can make it up; RPBE's is often many powers of ten above the others', and can give false etching), and the face keeps its structure. In a cycle, residues stay on top and block the face, and a solid that their chemical potentials favour is only noted. The precursor was also run by itself, on the steps that all its cycles on this face share, and once more with its metal's carbides, nitrides, oxides and phosphides free to grow and one atomic layer of the film within reach. Any carbon of its own can also become graphite, with no barrier, in a third such run, and in no other. In those three its own O, and its N except on a nitride, are crowded as its other fragments are. No other solid has a surface of its own, so the model can miss the growth of an oxide that ends a real window. The cycles ended sooner only where they repeated exactly, or were very slow to integrate. Any others are marked as still changing if their deposit varied by over 5% plus 0.005 atoms a nm² in the last 30, unless they swing. A swing's mean can depend on the time steps. Bare foreign adatoms that are under 1e-20 a site name no solid, unless the face also holds islands of them, or bare carbon chains. A gas whose solids weren't calculated is assumed to have another halide's vapour pressure: MoOI4 takes MoOBr4's. In rev-vdW-DF2 at 300 °C, 37 pairs of one metal's like chlorides, bromides and iodides, of which at least one was under 100 Pa, differed by a mean 0.8 powers of ten (6% of the free energy of vaporisation), and Mo's and Rh's fluorides by up to 4.", "crowding": "A fragment's binding weakens as in DFT's layers of it, or of one with the same two or more atoms other than H, and steeply beyond the densest, which a small cell can make too sharp for a large ligand. Any other, and NH3, is raised by the layer's spreading pressure times its van der Waals footprint, and if it's volatile by at most its binding. Any attraction in DFT's layers is left out, unless single atoms gather into islands. A gas with a calculated vapour pressure counts as volatile above 1e-4 Pa, a sharp switch that can itself start or stop the growth. Only this cycle's own layers lend their curves, so another cycle on this face may crowd the same fragment differently. A molecule that may lie on top of the layer takes almost no room, so one that evaporates slowly can pile up past a layer. A metal complex's saddle is raised as its reactants are, and any other by the mean of its two sides. There are no hydrogen bonds between unlike species, so NH3 and H2O are hindered too much. In 5678 of our rev-vdW-DF2 calculations of a fragment or a saddle in a layer of another, made after this rule was chosen, the mean rise was 0.52 eV, and 0.80 eV by this rule, whose mean error was 0.50 eV (77% of the rises' mean size). 40% of those layers were of O, CO, Cl or F, and 75% on pure metals. A full layer can jam, since a step's products need their whole size in it, which can give a false lack of growth. Growth can be very sensitive to those sizes: making one residue 7% smaller cut one cycle's a hundredfold, and giving fragments that differ only in H their own sizes, in place of one, moved some onsets by over 200 K, in several functionals alike. The model also assumes that H crowds only H, that bare metal atoms crowd only each other, that a co-reactant's own O, N, halogen, Si, B, Al or Zn species crowd only each other (but for O beside a halide or oxide precursor), and that all the rest crowd each other. In DFT's layers those groups do crowd each other. The assumption stands in for a real layer's defects and for reactions on top of it, so the groups' amounts can add up to more than a real face holds. One further run has a single group. Where a layer was calculated in two cells, and its lone fragment binds more strongly in the wider one than in the narrower, that gain is left out, as is any smaller repulsion."}, "checks_against_measurements": ["This model missed our pass mark against published processes (70% of each outcome right, and temperatures within 50 K, better than guessing their median and 75% in order). So did an earlier version, whose cases guided its changes. It ran at its own doses, on flat faces, and is fitted to no case, but wasn't built blind to any. Growth counted, self-limited or not, at any temperature that the paper tried, unless one foreign solid stayed favoured. The figures are rev-vdW-DF2's. Its new cases are too few for a pass. Of 6 processes that grew the metal, it grew it in 3, but all of those are just old cases with one more dose. In 6 that grew an oxide or a nitride, it grew no metal, but nothing else either. For 7 precursors, its temperatures of decomposition were a mean 219 K from the published ones (42% of the absolute temperature; +162 K with its sign), or 120 K (23%; +40 K) if their carbon can become graphite, against 85 K for guessing their median. Many of the published ones are only upper bounds, and one is disputed. On the old cases, which are no test of the changes, it grew the metal in 19 of the 24 that did (RPBE in 4, and rev-vdW-DF2 in 2 if every adsorbate crowds every other), and wrongly in 3 of the 11 that didn't. It was off by 78 K (16%; +58 K) in 18 lowest reported temperatures of growth, against 47 K for guessing, and by 267 K (50%; +255 K) in 8 of decomposition, or 126 K (24%; +37 K) with graphite, against 86 K. Temperatures outside 50 to 650 °C count as those ends, and without graphite 9 of the 15 precursors didn't decompose below 650 °C. Most of the processes that grew the metal burn the ligands of Ru, Rh or Ir, and none confirms the model's growth from a chloride, or of a silicide or an aluminide.", "Against the tabulated enthalpies of 26 whole reactions of 12 precursors (halides, carbonyls and RuO₄), for each molecule of precursor, the mean absolute error was 1.57 eV (47% of the mean size) in rev-vdW-DF2, 1.59 (47%) in r²SCAN+rVV10, 1.94 (57%) in optB88-vdW and 1.76 (52%) in RPBE. Every one was too far uphill in every method, so the methods' spread doesn't show this error. VASP repeated three of them in all but RPBE, and was a further 0.05 to 0.36 eV uphill (2% to 13% of the error). In rev-vdW-DF2, 93 differences between them of over 0.3 eV (5.1 on average) were 15% off, and 95% had the right sign. So rev-vdW-DF2 missed our pass mark (0.5 eV and 15%). For 3 that burn two precursors' ligands, the mean absolute error was 5.53 eV (8.9% of the mean size) in rev-vdW-DF2, 4.46 (7.1%) in r²SCAN+rVV10, 5.67 (9.1%) in optB88-vdW and 4.88 (7.8%) in RPBE. So rev-vdW-DF2 missed our pass mark (the same).", "Against 15 barriers of small molecules on Ru, Rh, Ir and NiAl, derived from measurements (three are those of functionals that match molecular beams, one of them RPBE), the mean absolute error was 0.41 eV (46% of the mean size) in rev-vdW-DF2, 0.50 (55%) in r²SCAN+rVV10, 0.35 (39%) in optB88-vdW and 0.16 (18%) in RPBE. On average rev-vdW-DF2 put the 7 from the gas 0.56 eV (77%) too low, the 5 splittings on the surface 0.29 eV (31%) too low and the 3 recombinations 0.28 eV (22%) too high. In rev-vdW-DF2, 29 differences between them of over 0.2 eV (0.87 on average) were 58% off, and 86% had the right sign. So rev-vdW-DF2 missed our pass mark (0.2 eV and 25%, with differences under 50% off and 85% right in sign). RPBE met it. Trends between faces are barely tested. No measured case had a halogen, a precursor or a large ligand, or was on Mo or a silicide.", "Against 9 binding energies of H, O and small molecules on Ru, Rh and Ir, derived from measurements, the mean absolute error was 0.33 eV (29% of the mean size) in rev-vdW-DF2, 0.49 (43%) in r²SCAN+rVV10, 0.33 (29%) in optB88-vdW and 0.29 (25%) in RPBE. In rev-vdW-DF2, all of them were too strong. RPBE's error is mostly that of NH₃ and two alkanes, which it binds too weakly or not at all. In rev-vdW-DF2, 7 differences between them of over 0.2 eV (0.61 on average) were 25% off, and 100% had the right sign. So rev-vdW-DF2 missed our pass mark (0.2 eV and 25%, with differences under 50% off and 85% right in sign). Trends between faces are barely tested. No measured case had a halogen, a precursor or a large ligand, or was on Mo or a compound."], "this_network": {"fragments": 102, "steps": {"with a saddle": 139, "with no saddle on their lowest proposed path": 4, "with an estimated top": 7, "dropped, since a fragment of theirs falls apart by itself": 4, "left out for want of a value": 1}, "layers": 19, "left_out": ["NH3* + I* → NH2* + HI*"]}, "how_steps_are_given": "Each functional's list is the reaction energy and the barrier (electronic, in eV), and log10 of the rate constant per second at 200, 300 and 400 °C. All are for the bare face, and count from reactants that lie apart, so crowding changes them. A rate is the constant times each reactant's coverage, and a landing's is for one site at its dose's pressure. The bonds and the prefactor are rev-vdW-DF2's, and the prefactor goes with the electronic barrier at 300 °C. The lists of fastest steps rank only scissions, chosen transfers and desorption, and not additions or most other reverse steps, which may be faster.", "cycle": {"simulation": "rev-vdW-DF2's at 600 °C", "outcome": "self-limited growth, with solid MoC favoured", "its last cycle's balance for each Mo atom, to two figures, without traces but with side reactions, which an endless supply of gas can make huge": "MoCp(CO)2(NO)(g) + 7100 HI(g) → Mo(s) + 0.089 C2H4(g) + 1.4 C2H2(g) + 0.97 HCN(g) + 3 CO(g) + 3600 H2(g) + 3000 I2(g) + 1100 I(g)", "doubt": "For its gases to leave at 600 °C, the model's crowding has to weaken their binding: I2's by at least 2.4 eV and I's by at least 1.1 eV. On a real face they may stay, or react in another way.", "route": "One closed route along that cycle's net flows, for one unit of Mo. Others run beside it, so its net reaction needn't be the balance. On balance this route takes up no HI and H2.", "net": {"reaction": "MoCp(CO)2(NO)(g) → Mo(s) + 3/2 C2H2(g) + HCN(g) + 3 CO(g) + 1/2 H2(g)", "electronic energy, and free energy at 200, 300 and 400 °C with each gas at 1 bar, in eV": {"rev-vdW-DF2": [6.45, 2.31, 1.55, 0.79], "r²SCAN+rVV10": [6.72, 2.59, 1.83, 1.06], "optB88-vdW": [6.22, 2.08, 1.32, 0.56], "RPBE": [5.67, 1.53, 0.77, 0.01]}, "agreement": "The functionals agree on the sign at 300 °C, where they differ by up to 1.06 eV, or 78% of its mean size.", "by_other_methods": {"about": "Enthalpy at 298 K, partly from measurement. The gases and the solid's free atoms are in each method, in Gaussians, with rev-vdW-DF2's vibrations. The atoms condense by their elements' measured enthalpies of sublimation (CRC Handbook, 2000), and a compound forms from its elements in rev-vdW-DF2. It has no spin–orbit coupling, whose lowering of a heavy atom would put deposition further downhill. No rate or simulation uses it. Against the tabulated enthalpies of 12 reductions of gaseous halides and oxides by H₂, the mean absolute error was 0.46 eV (20% of the mean size) in ωB97M-V, 0.55 (23%) in ωB97M(2) and 0.35 (15%) in CCSD(T). So ωB97M-V missed our pass mark (0.5 eV and 15%). On the 26 reactions by which the slabs' methods were checked, the mean absolute error was 0.72 eV (21% of the mean size) in ωB97M-V, 0.85 (25%) in ωB97M(2) and 0.32 (9.4%) in CCSD(T). On the 3 that burn ligands, the mean absolute error was 1.68 eV (2.7% of the mean size) in ωB97M-V, 1.68 (2.7%) in ωB97M(2) and 0.32 (2.1%) in CCSD(T) (on the 1 that gave a value). No scored case had Rh or Ir.", "enthalpy_at_25_°C_eV": {"CCSD(T)": 3.63, "ωB97M-V": 3.17, "ωB97M(2)": 4.21}}}, "doses": [{"dose": "MoCp(CO)2(NO)", "sum": "MoCp(CO)2(NO)(g) + C* → MoCpN(CO)* + 2 CO(g)", "steps": [{"step": "MoCp(CO)2(NO)(g) → MoCp(CO)2(NO)*", "rev-vdW-DF2": [-6.14, 0.0, 3.7, 3.7, 3.6], "r²SCAN+rVV10": [-6.77, 0.0, 3.7, 3.7, 3.6], "optB88-vdW": [-5.96, 0.0, 3.7, 3.7, 3.6], "RPBE": [-3.51, 0.0, 3.7, 3.7, 3.6]}, {"step": "MoCp(CO)2(NO)* → MoCpN(CO)2* + O*, with no saddle by assumption", "note": "Many starts of MoCp(CO)2(NO)* fell apart as they relaxed on the learned potential PET-MAD, so the simulation lets it split and rejoin with no saddle, beside any path that has one. DFT didn't test that.", "reaction_energy_eV": {"rev-vdW-DF2": -3.84, "r²SCAN+rVV10": -4.08, "optB88-vdW": -3.86, "RPBE": -3.71}}, {"step": "MoCpN(CO)2* → MoCpN(CO)* + CO*", "rev-vdW-DF2": [0.58, 1.05, 2.3, 4.2, 5.6], "r²SCAN+rVV10": [0.51, 1.08, 2.0, 4.0, 5.4], "optB88-vdW": [0.52, 1.01, 2.7, 4.6, 5.9], "RPBE": [0.33, 0.98, 3.0, 4.9, 6.1], "bonds_at_the_saddle": "Mo–C 2.70 Å", "log10_prefactor": 13.5}, {"step": "C* + O* → CO*", "rev-vdW-DF2": [1.73, 2.56, -13.8, -9.0, -5.7], "r²SCAN+rVV10": [1.88, 2.79, -16.1, -11.0, -7.4], "optB88-vdW": [1.71, 2.54, -13.5, -8.8, -5.5], "RPBE": [1.4, 2.42, -12.3, -7.8, -4.7], "bonds_at_the_saddle": "C–O 1.88 Å", "log10_prefactor": 13.5}, {"step": "CO* → CO(g)", "times": "2", "rev-vdW-DF2": [1.97, 1.97, -4.7, -1.1, 1.4], "r²SCAN+rVV10": [2.17, 2.17, -6.7, -2.8, -0.1], "optB88-vdW": [1.91, 1.91, -4.0, -0.5, 1.8], "RPBE": [1.45, 1.45, 0.9, 3.5, 5.3], "log10_prefactor": 16.2}]}, {"dose": "HI", "sum": "MoCpN(CO)* → Mo(s) + HCN(g) + CO(g) + 2 H2(g) + 2 C2*", "steps": [{"step": "MoCpN(CO)* → MoCpN* + CO*", "rev-vdW-DF2": [0.7, 0.82, 4.5, 6.0, 7.1], "r²SCAN+rVV10": [0.72, 0.92, 3.4, 5.2, 6.4], "optB88-vdW": [0.74, 0.75, 5.2, 6.7, 7.7], "RPBE": [0.97, 0.97, 4.1, 5.8, 7.0], "bonds_at_the_saddle": "Mo–C 2.83 Å", "log10_prefactor": 13.2}, {"step": "MoCpN* → Mo(Cp)* + N*", "rev-vdW-DF2": [0.36, 0.99, 2.7, 4.6, 5.8], "r²SCAN+rVV10": [0.37, 1.02, 2.4, 4.3, 5.6], "optB88-vdW": [0.39, 0.96, 3.0, 4.8, 6.1], "RPBE": [0.41, 0.93, 3.3, 5.1, 6.3], "bonds_at_the_saddle": "Mo–N 3.02 Å", "log10_prefactor": 13.3}, {"step": "Mo(Cp)* → Mo* + (Cp)*", "rev-vdW-DF2": [-0.03, 0.15, 11.0, 11.3, 11.5], "r²SCAN+rVV10": [-0.05, 0.18, 10.7, 11.1, 11.3], "optB88-vdW": [-0.07, 0.11, 11.4, 11.7, 11.9], "RPBE": [-0.12, 0.11, 11.4, 11.6, 11.8], "bonds_at_the_saddle": "Mo–C 3.27 Å", "log10_prefactor": 12.6}, {"step": "(Cp)* → CHCHCHCHCH*", "rev-vdW-DF2": [-0.53, 0.63, 6.7, 7.8, 8.6], "r²SCAN+rVV10": [-0.61, 0.65, 6.6, 7.7, 8.5], "optB88-vdW": [-0.52, 0.66, 6.4, 7.6, 8.4], "RPBE": [-0.46, 0.69, 6.2, 7.4, 8.2], "bonds_at_the_saddle": "C–C 2.00 Å", "log10_prefactor": 13.4}, {"step": "CHCHCHCHCH* → CHCHCCHCH* + H*", "rev-vdW-DF2": [-0.44, 0.43, 10.5, 11.0, 11.4], "r²SCAN+rVV10": [-0.53, 0.4, 10.7, 11.2, 11.6], "optB88-vdW": [-0.42, 0.48, 9.9, 10.5, 11.0], "RPBE": [-0.38, 0.49, 9.8, 10.5, 10.9], "bonds_at_the_saddle": "C–H 1.54 Å", "log10_prefactor": 14.8}, {"step": "CHCHCCHCH* → CHCHC* + C2H2*", "rev-vdW-DF2": [-0.74, 0.59, 7.0, 8.1, 8.9], "r²SCAN+rVV10": [-0.89, 0.61, 6.8, 7.9, 8.7], "optB88-vdW": [-0.68, 0.65, 6.4, 7.6, 8.4], "RPBE": [-0.75, 0.61, 6.9, 8.0, 8.8], "bonds_at_the_saddle": "C–C 1.98 Å", "log10_prefactor": 13.3}, {"step": "CHCHC* → CHC* + CH*", "rev-vdW-DF2": [-0.91, 0.38, 9.2, 9.9, 10.3], "r²SCAN+rVV10": [-1.03, 0.37, 9.4, 10.0, 10.4], "optB88-vdW": [-0.91, 0.4, 9.0, 9.7, 10.2], "RPBE": [-0.94, 0.39, 9.2, 9.8, 10.3], "bonds_at_the_saddle": "C–C 1.86 Å", "log10_prefactor": 13.2}, {"step": "C2H2* → CHC* + H*", "rev-vdW-DF2": [-0.03, 1.07, 3.5, 5.3, 6.5], "r²SCAN+rVV10": [-0.08, 1.12, 3.0, 4.8, 6.1], "optB88-vdW": [-0.01, 1.1, 3.2, 5.0, 6.3], "RPBE": [0.01, 1.12, 3.0, 4.9, 6.2], "bonds_at_the_saddle": "C–H 1.69 Å", "log10_prefactor": 14.7}, {"step": "CHC* → C2* + H*", "times": "2", "rev-vdW-DF2": [-0.15, 1.0, 3.8, 5.5, 6.6], "r²SCAN+rVV10": [-0.21, 1.02, 3.6, 5.3, 6.5], "optB88-vdW": [-0.14, 1.05, 3.3, 5.1, 6.3], "RPBE": [-0.1, 1.05, 3.3, 5.0, 6.3], "bonds_at_the_saddle": "C–H 1.39 Å", "log10_prefactor": 14.3}, {"step": "CO* → CO(g)", "values": "as above"}, {"step": "CH* → C* + H*", "rev-vdW-DF2": [-0.01, 1.11, 2.3, 4.2, 5.5], "r²SCAN+rVV10": [-0.03, 1.18, 1.5, 3.5, 4.9], "optB88-vdW": [0.04, 1.17, 1.6, 3.6, 5.0], "RPBE": [0.16, 1.24, 0.9, 3.0, 4.5], "bonds_at_the_saddle": "C–H 1.53 Å", "log10_prefactor": 13.9}, {"step": "C* + N* → CN*", "rev-vdW-DF2": [0.51, 1.96, -7.7, -4.1, -1.5], "r²SCAN+rVV10": [0.58, 2.09, -9.1, -5.2, -2.5], "optB88-vdW": [0.52, 1.95, -7.5, -4.0, -1.4], "RPBE": [0.43, 1.84, -6.4, -3.0, -0.6], "bonds_at_the_saddle": "C–N 1.88 Å", "log10_prefactor": 13.2}, {"step": "CN* + H* → HCN*", "rev-vdW-DF2": [0.12, 1.24, 0.5, 2.8, 4.4], "r²SCAN+rVV10": [0.18, 1.32, -0.4, 2.1, 3.8], "optB88-vdW": [0.11, 1.25, 0.4, 2.7, 4.3], "RPBE": [0.08, 1.24, 0.5, 2.8, 4.4], "bonds_at_the_saddle": "C–H 1.65 Å", "log10_prefactor": 13.7}, {"step": "HCN* → HCN(g)", "rev-vdW-DF2": [3.36, 3.36, -18.3, -12.1, -7.8], "r²SCAN+rVV10": [3.65, 3.65, -21.4, -14.7, -10.0], "optB88-vdW": [3.23, 3.23, -16.9, -11.0, -6.8], "RPBE": [2.58, 2.58, -9.9, -5.2, -1.9], "log10_prefactor": 17.4}, {"step": "2 H* → H2*, with no saddle by assumption", "times": "2", "note": "Many starts of H2* fell apart as they relaxed on the learned potential PET-MAD, so the simulation lets it split and rejoin with no saddle, beside any path that has one. DFT didn't test that.", "reaction_energy_eV": {"rev-vdW-DF2": 1.01, "r²SCAN+rVV10": 1.13, "optB88-vdW": 0.99, "RPBE": 0.95}}, {"step": "H2* → H2(g)", "times": "2", "rev-vdW-DF2": [0.4, 0.4, 10.5, 11.1, 11.6], "r²SCAN+rVV10": [0.49, 0.49, 9.5, 10.3, 10.9], "optB88-vdW": [0.35, 0.35, 11.0, 11.6, 11.9], "RPBE": [0.21, 0.21, 12.6, 12.8, 13.0], "log10_prefactor": 14.7}, {"step": "Mo* → Mo(s)", "reaction_energy_eV": {"rev-vdW-DF2": -1.12, "r²SCAN+rVV10": -1.18, "optB88-vdW": -1.03, "RPBE": -0.99}}]}, {"dose": "H2", "sum": "3/2 H2(g) + 2 C2* → 3/2 C2H2(g) + C*", "steps": [{"step": "H2(g) → H2*", "times": "3/2", "rev-vdW-DF2": [-0.4, 0.0, 5.8, 5.7, 5.7], "r²SCAN+rVV10": [-0.49, 0.0, 5.8, 5.7, 5.7], "optB88-vdW": [-0.35, 0.0, 5.8, 5.7, 5.7], "RPBE": [-0.21, 0.0, 5.8, 5.7, 5.7]}, {"step": "C2* → 2 C*", "times": "1/2", "rev-vdW-DF2": [0.13, 1.78, -5.2, -2.0, 0.3], "r²SCAN+rVV10": [0.1, 1.82, -5.6, -2.3, 0.1], "optB88-vdW": [0.21, 1.78, -5.1, -1.9, 0.4], "RPBE": [0.35, 1.74, -4.7, -1.5, 0.7], "bonds_at_the_saddle": "C–C 2.06 Å", "log10_prefactor": 13.7}, {"step": "H2* → 2 H*, with no saddle by assumption", "times": "3/2", "note": "Many starts of H2* fell apart as they relaxed on the learned potential PET-MAD, so the simulation lets it split and rejoin with no saddle, beside any path that has one. DFT didn't test that.", "reaction_energy_eV": {"rev-vdW-DF2": -1.01, "r²SCAN+rVV10": -1.13, "optB88-vdW": -0.99, "RPBE": -0.95}}, {"step": "C2* + H* → CHC*", "times": "3/2", "rev-vdW-DF2": [0.15, 1.15, 1.3, 3.4, 4.9], "r²SCAN+rVV10": [0.21, 1.24, 0.4, 2.6, 4.2], "optB88-vdW": [0.14, 1.19, 0.9, 3.0, 4.6], "RPBE": [0.1, 1.15, 1.3, 3.4, 4.9], "bonds_at_the_saddle": "C–H 1.39 Å", "log10_prefactor": 13.5}, {"step": "CHC* + H* → C2H2*", "times": "3/2", "rev-vdW-DF2": [0.03, 1.1, 2.0, 4.1, 5.5], "r²SCAN+rVV10": [0.08, 1.2, 1.0, 3.2, 4.8], "optB88-vdW": [0.01, 1.11, 1.9, 4.0, 5.4], "RPBE": [-0.01, 1.1, 2.0, 4.1, 5.5], "bonds_at_the_saddle": "C–H 1.69 Å", "log10_prefactor": 13.8}, {"step": "C2H2* → C2H2(g)", "times": "3/2", "rev-vdW-DF2": [4.13, 4.13, -26.5, -18.9, -13.6], "r²SCAN+rVV10": [4.46, 4.46, -30.1, -21.9, -16.1], "optB88-vdW": [3.98, 3.98, -24.9, -17.6, -12.5], "RPBE": [3.41, 3.41, -18.9, -12.6, -8.2], "log10_prefactor": 17.4}]}]}, "competing_reactions": {"fastest_steps_of_each_reactant_and_ligand": {"MoCp(CO)2(NO)*": [{"step": "MoCp(CO)2(NO)* → MoCpN(CO)2* + O*, with no saddle by assumption", "values": "as above"}, {"step": "MoCp(CO)2(NO)* → MoCp(CO)(NO)* + CO*", "rev-vdW-DF2": [-0.04, 0.55, 7.5, 8.5, 9.2], "r²SCAN+rVV10": [-0.13, 0.54, 7.6, 8.6, 9.3], "optB88-vdW": [-0.08, 0.53, 7.6, 8.6, 9.3], "RPBE": [-0.17, 0.59, 7.0, 8.1, 8.9], "bonds_at_the_saddle": "Mo–C 2.58 Å", "log10_prefactor": 13.3}, {"step": "MoCp(CO)2(NO)* → MoCp(CO)2* + NO*", "rev-vdW-DF2": [-0.37, 0.52, 7.4, 8.3, 9.0], "r²SCAN+rVV10": [-0.49, 0.51, 7.4, 8.4, 9.0], "optB88-vdW": [-0.37, 0.53, 7.2, 8.2, 8.9], "RPBE": [-0.38, 0.55, 7.0, 8.0, 8.7], "bonds_at_the_saddle": "Mo–O 2.92 Å", "log10_prefactor": 12.8}, {"step": "MoCp(CO)2(NO)* → MoCp(CO)2(NO)(g)", "rev-vdW-DF2": [6.14, 6.14, -44.8, -33.3, -25.3], "r²SCAN+rVV10": [6.77, 6.77, -51.5, -38.9, -30.0], "optB88-vdW": [5.96, 5.96, -42.8, -31.7, -23.9], "RPBE": [3.51, 3.51, -16.7, -10.2, -5.6], "log10_prefactor": 20.7}], "HI*": [{"step": "HI* → H* + I*", "rev-vdW-DF2": [-2.44, 0.02, 12.4, 12.4, 12.4], "r²SCAN+rVV10": [-2.66, 0.01, 12.4, 12.4, 12.4], "optB88-vdW": [-2.44, 0.03, 12.3, 12.3, 12.3], "RPBE": [-2.37, 0.04, 12.1, 12.1, 12.2], "bonds_at_the_saddle": "I–H 1.74 Å", "log10_prefactor": 12.5}, {"step": "HI* + O* → OH* + I*", "rev-vdW-DF2": [-1.33, 0.1, 11.8, 11.9, 12.1], "r²SCAN+rVV10": [-1.49, 0.1, 11.8, 12.0, 12.1], "optB88-vdW": [-1.32, 0.12, 11.6, 11.8, 11.9], "RPBE": [-1.26, 0.18, 10.9, 11.2, 11.4], "bonds_at_the_saddle": "I–H 1.75 Å, H–O 1.74 Å", "log10_prefactor": 12.8}, {"step": "HI* → HI(g)", "rev-vdW-DF2": [0.91, 0.91, 5.8, 7.4, 8.5], "r²SCAN+rVV10": [1.01, 1.01, 4.8, 6.6, 7.8], "optB88-vdW": [0.89, 0.89, 6.1, 7.6, 8.7], "RPBE": [0.32, 0.32, 12.2, 12.6, 12.9], "log10_prefactor": 15.4}], "H2*": [{"step": "H2* → 2 H*", "rev-vdW-DF2": [-1.01, 0.07, 12.9, 12.9, 13.0], "r²SCAN+rVV10": [-1.13, 0.05, 13.0, 13.1, 13.1], "optB88-vdW": [-0.99, 0.09, 12.7, 12.8, 12.8], "RPBE": [-0.95, 0.07, 12.9, 12.9, 12.9], "bonds_at_the_saddle": "H–H 1.02 Å", "log10_prefactor": 13.5}, {"step": "H2* → H2(g)", "values": "as above"}], "(Cp)*": [{"step": "(Cp)* → CHCHCHCHCH*", "values": "as above"}, {"step": "(Cp)* → cyclo[CCHCHCHCH]* + H*", "rev-vdW-DF2": [-0.31, 0.75, 6.2, 7.3, 8.2], "r²SCAN+rVV10": [-0.41, 0.75, 6.2, 7.4, 8.2], "optB88-vdW": [-0.29, 0.8, 5.7, 6.9, 7.8], "RPBE": [-0.27, 0.78, 5.9, 7.1, 8.0], "bonds_at_the_saddle": "C–H 1.51 Å", "log10_prefactor": 14.0}], "CO*": [{"step": "CO* → C* + O*", "rev-vdW-DF2": [-1.73, 0.83, 3.9, 5.4, 6.4], "r²SCAN+rVV10": [-1.88, 0.9, 3.1, 4.7, 5.8], "optB88-vdW": [-1.71, 0.82, 4.0, 5.4, 6.4], "RPBE": [-1.4, 1.03, 1.8, 3.6, 4.9], "bonds_at_the_saddle": "C–O 1.88 Å", "log10_prefactor": 12.7}, {"step": "CO* → CO(g)", "values": "as above"}], "NO*": [{"step": "NO* → N* + O*", "note": "Its lowest proposed path had no saddle. Any further barrier is the height of a pose on that path over the lowest one.", "rev-vdW-DF2": [-3.16, 0.0, 13.0, 13.1, 13.1], "r²SCAN+rVV10": [-3.37, 0.0, 13.0, 13.1, 13.1], "optB88-vdW": [-3.22, 0.0, 13.0, 13.1, 13.1], "RPBE": [-3.12, 0.0, 13.0, 13.1, 13.1], "log10_prefactor": 13.1}, {"step": "NO* → NO(g)", "rev-vdW-DF2": [3.82, 3.82, -23.5, -16.5, -11.5], "r²SCAN+rVV10": [3.96, 3.96, -24.9, -17.7, -12.6], "optB88-vdW": [3.8, 3.8, -23.2, -16.2, -11.4], "RPBE": [2.97, 2.97, -14.3, -8.9, -5.1], "log10_prefactor": 17.2}]}, "the_precursor_alone": {"about": "One dose and purge of the precursor on the clean face at 400 °C, in rev-vdW-DF2's simulation.", "gases_given_off_less_taken_up_per_nm2": {"MoCp(CO)2(NO)(g)": -2.1, "CO(g)": 1.9, "H2(g)": 0.34, "N2(g)": 0.014, "HCN(g)": 0.0063}, "left_on_each_nm2": {"O*": 2.4, "MoCpN(CO)*": 1.9, "C2*": 0.4, "C*": 0.21, "N*": 0.11}, "one_of_its_routes": "MoCp(CO)2(NO)(g) → MoCpN(CO)* + CO(g) + O*", "steps": [{"step": "MoCp(CO)2(NO)(g) → MoCp(CO)2(NO)*", "values": "as above"}, {"step": "MoCp(CO)2(NO)* → MoCpN(CO)2* + O*, with no saddle by assumption", "values": "as above"}, {"step": "MoCpN(CO)2* → MoCpN(CO)* + CO*", "values": "as above"}, {"step": "CO* → CO(g)", "values": "as above"}]}, "by_thermodynamics": {"about": "Each reactant's most favourable overall reaction by itself or with the film, whatever its rate, among the calculated solids and this network's gases, by rev-vdW-DF2's free energy at 300 °C.", "MoCp(CO)2(NO)": {"reaction": "33/2 Mo(s) + MoCp(CO)2(NO)(g) → 7 Mo2C(s) + Mo2N(s) + 3/2 MoO2(s) + 5/2 H2(g)", "electronic energy, and free energy at 200, 300 and 400 °C with each gas at 1 bar, in eV": {"rev-vdW-DF2": [-10.91, -11.78, -11.79, -11.84], "r²SCAN+rVV10": [-10.81, -11.68, -11.7, -11.74], "optB88-vdW": [-10.86, -11.73, -11.75, -11.79], "RPBE": [-6.62, -7.49, -7.5, -7.54]}, "agreement": "The functionals agree on the sign at 300 °C, where they differ by up to 4.29 eV, or 40% of its mean size."}, "HI": {"reaction": "1/2 Mo(s) + HI(g) → 1/2 MoI2(s) + 1/2 H2(g)", "electronic energy, and free energy at 200, 300 and 400 °C with each gas at 1 bar, in eV": {"rev-vdW-DF2": [-0.92, -0.44, -0.35, -0.26], "r²SCAN+rVV10": [-1.01, -0.53, -0.44, -0.35], "optB88-vdW": [-1.03, -0.55, -0.46, -0.37], "RPBE": [-0.55, -0.06, 0.03, 0.12]}, "agreement": "The functionals disagree on the sign at 300 °C, where they differ by up to 0.49 eV, or 153% of its mean size."}, "H2": "none"}, "decomposition_in_the_gas": {"method": "Single points in Gaussian bases in our DFT code, on PBE0-D3(BJ) structures, for the single steps that a search with the learned potential OrbMol-v2 found likeliest. Saddles have transition-state theory's rates, and bonds that break without one a ceiling, from rejoining at every collision. The rates are for 10 Pa of the vapour in 100 Pa of N2, and are forward ones alone, so less is lost where the products rejoin. Surfaces, chains and routes of several steps aren't counted, and can be far faster. Against 5 measured rates of silanes' and aluminium alkyls' eliminations at high pressure, the rates were off by a mean factor of 18.1 in ωB97M-V, 19.8 in PBE0-D3(BJ) and 86.0 in r²SCAN-D4. As free-energy barriers, in ωB97M-V, 8 differences between them of over 0.2 eV (0.68 on average) were 29% off, and 100% had the right sign. So ωB97M-V missed our pass mark (tenfold, with differences under 50% off and 85% right in sign). No transition metal's rate was checked, nor the slowing at low pressure. These rates aren't in the simulation.", "MoCp(CO)2(NO)": {"fastest_at_400_°C": "MoCp(CO)2(NO) → MoCp(CO)(NO) + CO", "log10 of a ceiling on the calculated channels' forward rate per second at 200, 300 and 400 °C": {"ωB97M-V": [-3.8, 0.0, 2.7], "PBE0-D3(BJ)": [-7.1, -2.7, 0.4], "r²SCAN-D4": [-8.1, -3.5, -0.3], "ωB97M(2)": [-5.1, -1.0, 1.8], "CCSD(T)": [-4.5, -0.5, 2.2]}}, "HI": {"fastest_at_400_°C": "HI → H + I", "log10 of a ceiling on the calculated channels' forward rate per second at 200, 300 and 400 °C": {"ωB97M-V": [-24.1, -18.8, -15.0], "PBE0-D3(BJ)": [-24.3, -18.9, -15.1], "r²SCAN-D4": [-24.6, -19.2, -15.3], "ωB97M(2)": [-24.9, -19.4, -15.6], "CCSD(T)": [-25.1, -19.6, -15.7]}}, "H2": {"fastest_at_400_°C": "H2 → 2 H", "log10 of a ceiling on the calculated channels' forward rate per second at 200, 300 and 400 °C": {"ωB97M-V": [-39.8, -31.6, -25.8], "PBE0-D3(BJ)": [-38.0, -30.1, -24.5], "r²SCAN-D4": [-39.4, -31.3, -25.6], "ωB97M(2)": [-39.8, -31.6, -25.8], "CCSD(T)": [-40.2, -31.9, -26.1]}}}}, "simulated_growth": {"about": "Simulated every 25 °C. Growth is the metal's atoms a nm² in the last cycle, and counts from 0.15. It's unlimited, as in chemical vapour deposition, if it's over 30 or if a dose of the precursor by itself still deposits over a quarter as much after 200 to 1,900 s of it, on the shared steps, which lack any traps or routes that this cycle's add. That deposit may then still be changing, by tenfold or more. What one reactant deposits otherwise is named at about that share, and etching is a net loss of the metal. Such rates assume an endless supply of gas. Self-limited growth needn't be saturated, since the cycle may clear the residues that stop a reactant by itself. A window is where growth is self-limited, the metal's share of the deposit is within 9 at.% of the film's, the precursor doesn't go on depositing with its residues, and no foreign solid is named. One is named only if it's favoured at the end of every dose (in unlimited growth, of the precursor's), among the elements and the incomplete set of compounds, nearly all binary, that were calculated. The face also has to hold over one atom a nm² of each of its foreign elements, even if only in whole ligands, so a solid may be favoured within a window too. Of several, the one that gains most for each of its atoms is named, though another may be more stable. Wherever growth passed those tests as self-limited, up to five cycles were also run with the precursor's dose 100 times as long, and likewise with that of any co-reactant with Al or Zn. The precursor's part of a deposit is its metal, and that co-reactant's is all the rest. Unless that part was then under 4.5 atoms a nm², or under 7.5 times the usual growth, whole runs followed with the dose 10 and 100 times as long, and one that swings gives its mean. A rise from one length to the next is steep if each usual dose's length adds over 0.15 atoms a nm², and over a quarter of the usual growth. Growth doesn't count as self-limited where that part passes 45 atoms a nm² (80 for the precursor on a metal, with a co-reactant of Si or B, or with one of Al or Zn where the precursor alone deposits under 0.15) with or after a steep rise, even if it then levels off. Where the hundredfold dose gave under 45, but over 13.5 and over 22.5 times the usual growth, a dose 1,000 times as long was run too, which counts only if its own rise is steep. All those runs start from the clean face, which a longer dose can poison sooner, so a rise can be missed. The amounts are given up to 400 °C, and not for the further runs. All four functionals put every checked deposition from a halide, a carbonyl or RuO4 too far uphill, by about half of its enthalpy's mean size, so a lack of growth, or etching, may be false even where they agree.", "doubt": "The precursor's carbon has no sink in the model's main runs, so any that stays shuts the face, and limits the growth by assumption. A lack of deposition by the precursor alone, or a window's upper end, is therefore no sign that it's stable. In the other limit, if its carbon can also become graphite with no barrier, which may be too easy, the precursor alone first goes on depositing at 575 °C in rev-vdW-DF2. Only bare C atoms and chains become graphite, so any other fragments can jam the face, and delay that by over 100 K.", "rev-vdW-DF2": {"outcomes": {"50 to 325 °C": "no growth of Mo, with solid C favoured", "350 to 400 °C": "no growth of Mo, with solid MoC favoured", "425 to 500 °C": "no growth of Mo, with solid C favoured", "525 to 575 °C": "no growth of Mo, with solid MoC favoured", "600 to 650 °C": "self-limited growth, with solid MoC favoured"}, "°C": [100, 150, 200, 250, 300, 350, 400], "Mo in a cycle": [0, 0, 0, 0, 0, 0.015, 0.027], "Mo from the precursor alone, with no sink for its carbon": [0, 0, 0, 0, 0, 0, 0], "Mo from the precursor alone, if its residues can form solids, and its carbon graphite, with no barrier": [0, 0, 0, 0, 0, 0, 0], "C left in broken ligands by its first dose": [0, 0, 0, 0, 0.03, 0.19, 1.0], "at_400_°C_where_the_cycles_give_no_growth": {"left_on_each_nm2": {"I*": 7.1, "C2*": 6.4, "C*": 0.85, "O*": 0.46}}}, "r²SCAN+rVV10": {"outcomes": {"50 to 300 °C": "no growth of Mo, with solid C favoured", "325 °C": "no growth of Mo, with solid MoC favoured", "350 to 375 °C": "no growth of Mo, with solid C favoured", "400 to 650 °C": "no growth of Mo, with solid MoC favoured"}, "°C": [100, 150, 200, 250, 300, 350, 400], "Mo in a cycle": [0, 0, 0, 0, 0, 0, 0.034], "Mo from the precursor alone, with no sink for its carbon": [0, 0, 0, 0, 0, 0, 0], "Mo from the precursor alone, if its residues can form solids, and its carbon graphite, with no barrier": [0, 0, 0, 0, 0, 0, 0], "C left in broken ligands by its first dose": [0, 0, 0, 0, 0.0051, 0.04, 0.24], "at_400_°C_where_the_cycles_give_no_growth": {"left_on_each_nm2": {"I*": 7.1, "O*": 5.8, "C2*": 3.9, "C*": 0.3}, "most_limiting_step": "C* + O* → CO*, in the dose and purge of MoCp(CO)2(NO). Its barrier on the bare face is 2.79 eV. Made ten times faster both ways, it raises the growth a few cycles later from 0.034 to 0.054, the most of 1 tried that pile up no residue. Over the last 20 of 200 more cycles the mean growth is 0.055 with that haste, and 0.032 without."}}, "optB88-vdW": {"outcomes": {"50 to 500 °C": "no growth of Mo, with solid C favoured", "525 to 600 °C": "self-limited growth, with solid C favoured", "625 to 650 °C": "self-limited growth, with solid MoC favoured"}, "°C": [100, 150, 200, 250, 300, 350, 400], "Mo in a cycle": [0, 0, 0, 0, 0, 0.01, 0.009], "Mo from the precursor alone, with no sink for its carbon": [0, 0, 0, 0, 0, 0, 0], "Mo from the precursor alone, if its residues can form solids, and its carbon graphite, with no barrier": [0, 0, 0, 0, 0, 0, 0], "C left in broken ligands by its first dose": [0, 0, 0, 0, 0.039, 0.21, 0.89], "at_400_°C_where_the_cycles_give_no_growth": {"left_on_each_nm2": {"I*": 7.1, "C2*": 6.6, "C*": 1.0}, "most_limiting_step": "CH2CH* + H* → C2H4*, in the dose and purge of H2. Its barrier on the bare face is 0.92 eV. Made ten times faster both ways, it raises the growth a few cycles later from 0.009 to 0.051, the most of 30 tried that pile up no residue. Over the last 20 of 200 more cycles the mean growth is 0.062 with that haste, and 0.0089 without."}}, "RPBE": {"outcomes": {"50 to 75 °C": "no growth of Mo, with solid Mo2C favoured", "100 to 300 °C": "no growth of Mo, with solid C favoured", "325 to 450 °C": "self-limited growth, with solid C favoured", "475 to 650 °C": "self-limited growth, with solid Mo2C favoured"}, "°C": [100, 150, 200, 250, 300, 350, 400], "Mo in a cycle": [0, 0, 0, 0, 0, 0.19, 0.21], "Mo from the precursor alone, with no sink for its carbon": [0, 0, 0, 0, 0, 0, 0], "Mo from the precursor alone, if its residues can form solids, and its carbon graphite, with no barrier": [0, 0, 0, 0, 0, 0, 0], "still_changing_in_the_last_cycle": "300 °C", "earlier_cycles_that_did_grow_where_the_last_doesn't,_if_ten_or_more": {"300 °C": 22}, "C left in broken ligands by its first dose": [0, 0, 0, 0.0097, 0.096, 0.54, 2.1], "at_300_°C_where_the_cycles_give_no_growth": {"left_on_each_nm2": {"O*": 12, "I*": 5.4, "MoCpN(CO)*": 0.38, "N*": 0.12}}}, "rev-vdW-DF2, if every adsorbate crowds every other": {"50 to 325 °C": "no growth of Mo, with solid C favoured", "350 to 400 °C": "no growth of Mo, with solid MoC favoured", "425 to 500 °C": "no growth of Mo, with solid C favoured", "525 to 575 °C": "no growth of Mo, with solid MoC favoured", "600 to 650 °C": "self-limited growth, with solid MoC favoured"}, "rev-vdW-DF2, if a metal atom can join or leave the film with one halogen, as at a kink": {"50 to 325 °C": "no growth of Mo, with solid C favoured", "350 to 400 °C": "no growth of Mo, with solid MoC favoured", "425 to 500 °C": "no growth of Mo, with solid C favoured", "525 to 575 °C": "no growth of Mo, with solid MoC favoured", "600 to 650 °C": "self-limited growth, with solid MoC favoured"}}, "one_simulated_cycle": {"about": "Cycle 6 of rev-vdW-DF2's simulation at 600 °C, on each nm². Only the largest amounts are given.", "doses": [{"dose": "MoCp(CO)2(NO)", "gases_given_off_less_taken_up": {"CO(g)": 0.33, "MoCp(CO)2(NO)(g)": -0.16}, "left_after_its_purge": {"C2*": 6.0, "I*": 4.6, "C*": 1.4, "MoCpN(CO)*": 0.16}}, {"dose": "HI", "gases_given_off_less_taken_up": {"HI(g)": -1200, "H2(g)": 580, "I2(g)": 490, "I(g)": 180, "CO(g)": 0.16, "HCN(g)": 0.16, "C2H2(g)": 0.012}, "left_after_its_purge": {"I*": 6.9, "C2*": 6.3, "C*": 1.5}}, {"dose": "H2", "gases_given_off_less_taken_up": {"HI(g)": 2.2, "H2(g)": -1.4, "C2H2(g)": 0.21, "I(g)": 0.07, "C2H4(g)": 0.015, "CH3(g)": 0.0056}, "left_after_its_purge": {"C2*": 5.7, "I*": 4.6, "C*": 2.1}}]}, "simulated_window_up_to_400_°C": {"rev-vdW-DF2": "none", "r²SCAN+rVV10": "none", "optB88-vdW": "none", "RPBE": "none", "agreement": "No functional has one.", "rev-vdW-DF2, if every adsorbate crowds every other": "none", "rev-vdW-DF2, if the steps whose tops weren't found have no barrier": "none", "rev-vdW-DF2, if a metal atom can join or leave the film with one halogen, as at a kink": "none", "self-limited growth, without the window's other conditions": {"rev-vdW-DF2": "none", "r²SCAN+rVV10": "none", "optB88-vdW": "none", "RPBE": "325 to 400 °C"}}}